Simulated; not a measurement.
{"material": "Pnma Co₂Si(001) on P6₃/mmc Zr₂InN(0001)", "family": "joints between two conductors", "design": {"substrate": "Zr2InN", "film": "Co2Si", "fit": 1}, "method": "One abrupt interface between two stoichiometric slabs in vacuum, at 0 K, with the film strained to the substrate. Indices are on the axes of each space group's standard setting. Each crystal was relaxed beforehand in r²SCAN+rVV10 in VASP. The learned potential PET-MAD ranked its faces and endings, and with D3 chose the arrangement, and but for magnetic metals and some other magnets set the film's thinning and inner displacements and each slab's far face, which DFT holds as they are. r²SCAN+rVV10 in our DFT code (PAW, 480 eV, dipole correction) relaxed up to 6 Å on each side of the interface, and the same atoms of each slab alone, for up to three pairs of endings. The values are those of the pair with the highest work of separation less the cost of its two cuts, which is the potential's less what the bare slabs gain in DFT.", "check_against_measurements": {"summary": "The works were compared with published values for 30 pairs. The 6 pairs of solid elements, whose values rest on estimated surface energies, were 0.27 J/m² off (root mean square), but the 24 of a metal on a carbide, nitride or boride, mostly measured as liquid drops and then raised by 28% (the median by which the solid metals' calculated surface energies exceed their liquids' measured surface tensions), were 1.3 J/m² too high on average, and their differences hardly beat predicting none (1.15 against 1.26 J/m²). The work functions of 41 faces, nearly all of elements, were 0.31 eV off, and 0.11 eV too low on average. Works between other compounds, and the distance, are unchecked. About a fifth of the library was added after this comparison: most of its magnets, ordered alloys and semimetals, every crystal of over 24 atoms, and those with Pr, Nd or a noble gas.", "properties": {"work of separation": {"bar": "missed, with an error in a change of 1.18 J/m², against a bar of 0.45 and 1.44 for predicting no change", "least_change_taken_as_resolved": "1.45 J/m²"}, "contact potential": {"bar": "missed, with an error in a change of 0.41 eV, against a bar of 0.30 and 0.82 for predicting no change", "least_change_taken_as_resolved": "0.45 eV"}}}, "warnings": ["Co₂Si is taken to have no magnetic order, and so has no spin here, whether or not r²SCAN would give it a moment.", "Nothing tests how far the two crystals would react in time, or whether this interface could be grown. Other faces, endings or oxygen contents can give very different values."], "substrate": {"formula": "Zr2InN", "space_group": "P6_3/mmc", "lattice_lengths_A": [3.285, 3.285, 14.876], "face": "(0001)", "cells_in_the_ending": 1, "outer_planes_before_relaxing": "Zr, N at 1.3 Å, Zr at 2.5 Å", "on_the_relaxed_bare_face": "each element's outermost atom lies at a depth of 0.0 Å for Zr, 1.2 Å for N and 4.9 Å for In", "bare_work_function_eV": 4.57}, "film": {"formula": "Co2Si", "space_group": "Pnma", "lattice_lengths_A": [4.798, 3.659, 6.982], "face": "(001)", "cells_in_the_ending": 1, "outer_planes_before_relaxing": "CoSi, Co at 1.1 Å, Co at 1.5 Å, CoSi at 2.4 Å", "on_the_relaxed_bare_face": "each element's outermost atom lies at a depth of 0.0 Å for Co and 0.2 Å for Si", "note": "The lattice lengths are the unstrained crystal's, and the bare levels the strained film's.", "bare_work_function_eV": 4.8}, "fit": "5 cells of Co₂Si(001) on 9 of Zr₂InN(0001), with [120] along [5-4-10], in 84.1 Å² and 192 atoms; the film is strained by +0.1% and −4.2% in the plane and +1.6% along its normal", "values": {"work_of_separation_J_per_m2": 4.43, "shortest_distance_across_A": 2.29, "contact_potential_eV": 0.22}, "standard_errors": {}, "definitions": {"work_of_separation_J_per_m2": "The energy to part the interface into two relaxed slabs, with the film still strained.", "shortest_distance_across_A": "The shortest distance between an atom of the substrate and one of the film.", "contact_potential_eV": "The film's work function less the substrate's, on the bare faces that join."}, "search": ["the learned potential PET-MAD, with D3's dispersion, relaxed 32 placings of 2 pairs of endings, and has a work of separation of 4.56 J/m² for this one", "Zr₂InN ends, before relaxing and in one cell of its face, in Zr, N at 1.3 Å, Zr at 2.5 Å", "Co₂Si ends, before relaxing and in one cell of its face, in CoSi, Co at 1.1 Å, Co at 1.5 Å, CoSi at 2.4 Å"], "other_endings": [], "bonding": "shortest distance across 2.29 Å (Co–Zr, the film's atom first); contacts within 1.17 times their covalent radii and 0.7 Å of both atoms' shortest: Co–Zr 21.4 per nm² at 2.29–3.39 Å, Si–Zr 11.9 per nm² at 2.63–3.02 Å", "structure": {"cell_A": [[-1.643, 8.536, 0.0], [-9.856, 0.0, 0.0], [0.0, 0.0, 40.32]], "symbols": "In Zr N Zr In Zr N Zr In Zr N Zr In Zr N Zr In Zr N Zr In Zr N Zr In Zr N Zr In Zr N Zr In Zr N Zr In Zr N Zr In Zr N Zr In Zr N Zr In Zr N Zr In Zr N Zr In Zr N Zr In Zr N Zr In Zr N Zr In Zr N Zr Co Si Co Co Si Co Co Si Co Co Si Co Co Si Co Co Si Co Co Si Co Co Si Co Co Si Co Co Si Co Co Si Co Co Si Co Co Si Co Co Si Co Co Si Co Co Si Co Co Si Co Co Si Co Co Si Co Co Si Co Co Si Co Co Si Co Co Si Co Co Si Co Co Si Co Co Si Co Co Si Co Co Si Co Co Si Co Co Si Co Co Si Co Co Si Co Co Si Co Co Si Co Co Si Co Co Si Co Co Si Co Co Si Co Co Si Co Co Si Co", "substrate_atoms": 72, "positions_from_the_learned_potential_A": [[-6.58, 1.89, 6.52], [-4.93, 0.95, 9.02], [-8.21, 8.54, 10.24], [-6.57, 1.9, 11.51], [-4.93, 0.95, 13.98], [-6.59, 1.9, 16.44], [-6.57, 0.02, 17.68], [-4.86, 0.94, 18.78], [-8.22, 4.73, 6.52], [-6.57, 3.79, 9.02], [-8.21, 2.84, 10.24], [-8.21, 4.74, 11.51], [-6.57, 3.79, 13.98], [-8.2, 4.71, 16.44], [-8.22, 2.82, 17.7], [-6.55, 3.74, 19.1], [-9.86, 7.58, 6.52], [-8.22, 6.64, 9.02], [-9.86, 5.69, 10.24], [-9.86, 7.59, 11.51], [-8.21, 6.64, 13.98], [-9.85, 7.59, 16.42], [-9.84, 5.72, 17.65], [-8.16, 6.66, 18.84], [-3.29, 1.89, 6.52], [-1.65, 0.95, 9.02], [-4.93, 8.54, 10.24], [-3.29, 1.9, 11.51], [-1.64, 0.95, 13.98], [-3.26, 1.9, 16.39], [-4.9, 8.53, 17.63], [-1.66, 1.04, 19.05], [-4.93, 4.73, 6.52], [-3.29, 3.79, 9.02], [-4.93, 2.84, 10.24], [-4.93, 4.74, 11.51], [-3.29, 3.79, 13.98], [-4.96, 4.75, 16.45], [-4.94, 2.84, 17.65], [-3.27, 3.78, 18.81], [-6.58, 7.58, 6.52], [-4.93, 6.64, 9.02], [-6.57, 5.69, 10.24], [-6.57, 7.59, 11.51], [-4.93, 6.64, 13.98], [-6.56, 7.57, 16.42], [-6.55, 5.66, 17.68], [-4.92, 6.64, 19.12], [-9.86, 1.89, 6.52], [-8.22, 0.95, 9.02], [-1.64, 8.54, 10.24], [-9.86, 1.9, 11.51], [-8.21, 0.95, 13.98], [-9.86, 1.88, 16.44], [-1.69, 8.53, 17.69], [-8.26, 0.88, 18.98], [-1.65, 4.73, 6.52], [-9.86, 3.79, 9.02], [-1.64, 2.84, 10.24], [-1.64, 4.74, 11.51], [-9.86, 3.79, 13.98], [-1.62, 4.76, 16.39], [-1.6, 2.87, 17.61], [-9.83, 3.87, 18.93], [-3.29, 7.58, 6.52], [-1.65, 6.64, 9.02], [-3.29, 5.69, 10.24], [-3.29, 7.59, 11.51], [-1.64, 6.64, 13.98], [-3.31, 7.6, 16.44], [-3.32, 5.68, 17.65], [-1.69, 6.62, 18.86], [-1.16, 1.21, 33.8], [-3.24, 2.05, 33.65], [-2.37, 7.6, 32.86], [-4.53, 8.47, 32.5], [-1.25, 1.25, 31.59], [-3.43, 2.12, 31.31], [-2.93, 7.84, 30.47], [-3.49, 0.18, 30.16], [-1.86, 1.5, 29.34], [-3.99, 2.35, 28.92], [-3.02, 7.87, 28.14], [-3.43, 0.16, 27.84], [-1.29, 1.27, 26.93], [-3.35, 2.09, 26.63], [-2.38, 7.61, 25.84], [-4.51, 8.45, 25.42], [-1.25, 1.23, 24.59], [-3.45, 2.13, 24.28], [-2.94, 7.83, 23.4], [-3.48, 0.17, 23.19], [-1.88, 1.47, 22.2], [-3.95, 2.44, 21.68], [-3.13, 7.8, 21.1], [-3.56, 0.21, 20.89], [-5.43, 2.91, 33.8], [-7.52, 3.76, 33.65], [-5.0, 0.78, 32.86], [-7.16, 1.64, 32.5], [-5.52, 2.96, 31.59], [-7.7, 3.82, 31.31], [-5.56, 1.01, 30.47], [-7.76, 1.88, 30.16], [-6.13, 3.21, 29.34], [-8.27, 4.06, 28.92], [-5.65, 1.04, 28.14], [-7.7, 1.86, 27.84], [-5.56, 2.97, 26.93], [-7.62, 3.8, 26.63], [-5.0, 0.78, 25.85], [-7.13, 1.64, 25.44], [-5.49, 2.98, 24.61], [-7.72, 3.84, 24.32], [-5.55, 1.04, 23.47], [-7.74, 1.89, 23.23], [-6.11, 3.26, 22.26], [-8.3, 4.01, 21.92], [-5.77, 1.13, 21.26], [-7.76, 1.99, 20.96], [-9.7, 4.62, 33.8], [-1.93, 5.46, 33.65], [-9.27, 2.48, 32.86], [-1.57, 3.35, 32.5], [-9.79, 4.67, 31.59], [-2.12, 5.53, 31.31], [-9.83, 2.71, 30.47], [-2.18, 3.59, 30.16], [-10.4, 4.91, 29.34], [-2.68, 5.77, 28.92], [-9.92, 2.75, 28.14], [-2.12, 3.57, 27.84], [-9.83, 4.68, 26.93], [-2.04, 5.51, 26.63], [-9.28, 2.49, 25.85], [-1.56, 3.33, 25.42], [-9.79, 4.65, 24.61], [-2.14, 5.52, 24.29], [-9.85, 2.7, 23.45], [-2.17, 3.56, 23.16], [-10.4, 4.91, 22.3], [-2.67, 5.71, 21.77], [-9.96, 2.58, 21.2], [-2.01, 3.61, 20.85], [-4.11, 6.33, 33.8], [-6.2, 7.17, 33.65], [-3.69, 4.19, 32.86], [-5.84, 5.06, 32.5], [-4.21, 6.37, 31.59], [-6.39, 7.24, 31.31], [-4.24, 4.42, 30.47], [-6.45, 5.3, 30.16], [-4.82, 6.62, 29.34], [-6.95, 7.47, 28.92], [-4.33, 4.45, 28.14], [-6.39, 5.28, 27.84], [-4.25, 6.39, 26.93], [-6.31, 7.21, 26.63], [-3.69, 4.19, 25.84], [-5.82, 5.05, 25.43], [-4.19, 6.37, 24.59], [-6.4, 7.26, 24.3], [-4.23, 4.44, 23.4], [-6.42, 5.3, 23.22], [-4.83, 6.62, 22.22], [-6.96, 7.54, 21.89], [-4.52, 4.56, 21.09], [-6.61, 5.43, 20.95], [-8.38, 8.04, 33.8], [-8.83, 0.34, 33.65], [-7.96, 5.9, 32.86], [-10.11, 6.76, 32.5], [-8.48, 8.08, 31.59], [-9.01, 0.41, 31.31], [-8.51, 6.13, 30.47], [-10.72, 7.01, 30.16], [-9.09, 8.33, 29.34], [-9.58, 0.65, 28.92], [-8.6, 6.16, 28.14], [-10.66, 6.98, 27.84], [-8.52, 8.1, 26.93], [-8.94, 0.39, 26.63], [-7.96, 5.9, 25.87], [-10.09, 6.75, 25.44], [-8.46, 8.1, 24.62], [-9.04, 0.42, 24.31], [-8.51, 6.14, 23.51], [-10.7, 6.99, 23.23], [-9.07, 8.36, 22.29], [-9.59, 0.52, 21.85], [-8.71, 6.12, 21.33], [-10.62, 7.01, 20.94]], "relaxed_positions_A": [[-6.58, 1.89, 6.52], [-4.93, 0.95, 9.02], [-8.21, 8.54, 10.24], [-6.57, 1.9, 11.51], [-4.93, 0.95, 13.98], [-6.58, 1.92, 16.45], [-6.57, 0.04, 17.68], [-4.84, 0.99, 18.81], [-8.22, 4.73, 6.52], [-6.57, 3.79, 9.02], [-8.21, 2.84, 10.24], [-8.21, 4.74, 11.51], [-6.57, 3.79, 13.98], [-8.18, 4.75, 16.47], [-8.21, 2.85, 17.72], [-6.5, 3.75, 19.06], [-9.86, 7.58, 6.52], [-8.22, 6.64, 9.02], [-9.86, 5.69, 10.24], [-9.86, 7.59, 11.51], [-8.21, 6.64, 13.98], [-9.84, 7.61, 16.44], [-9.82, 5.73, 17.67], [-8.15, 6.69, 18.9], [-3.29, 1.89, 6.52], [-1.65, 0.95, 9.02], [-4.93, 8.54, 10.24], [-3.29, 1.9, 11.51], [-1.64, 0.95, 13.98], [-3.24, 1.92, 16.4], [-4.87, 8.56, 17.64], [-1.67, 1.06, 19.12], [-4.93, 4.73, 6.52], [-3.29, 3.79, 9.02], [-4.93, 2.84, 10.24], [-4.93, 4.74, 11.51], [-3.29, 3.79, 13.98], [-4.94, 4.79, 16.44], [-4.92, 2.87, 17.59], [-3.28, 3.8, 18.81], [-6.58, 7.58, 6.52], [-4.93, 6.64, 9.02], [-6.57, 5.69, 10.24], [-6.57, 7.59, 11.51], [-4.93, 6.64, 13.98], [-6.55, 7.6, 16.44], [-6.53, 5.69, 17.69], [-4.91, 6.64, 19.09], [-9.86, 1.89, 6.52], [-8.22, 0.95, 9.02], [-1.64, 8.54, 10.24], [-9.86, 1.9, 11.51], [-8.21, 0.95, 13.98], [-9.84, 1.92, 16.48], [-1.69, 8.57, 17.7], [-8.24, 0.91, 18.96], [-1.65, 4.73, 6.52], [-9.86, 3.79, 9.02], [-1.64, 2.84, 10.24], [-1.64, 4.74, 11.51], [-9.86, 3.79, 13.98], [-1.6, 4.78, 16.42], [-1.59, 2.88, 17.64], [-9.83, 3.9, 19.0], [-3.29, 7.58, 6.52], [-1.65, 6.64, 9.02], [-3.29, 5.69, 10.24], [-3.29, 7.59, 11.51], [-1.64, 6.64, 13.98], [-3.28, 7.63, 16.46], [-3.32, 5.73, 17.64], [-1.69, 6.65, 18.88], [-1.2, 1.13, 33.9], [-3.28, 1.97, 33.75], [-2.41, 7.52, 32.96], [-4.57, 8.39, 32.6], [-1.29, 1.17, 31.69], [-3.47, 2.04, 31.41], [-2.97, 7.76, 30.57], [-3.53, 0.1, 30.26], [-1.9, 1.42, 29.44], [-4.03, 2.27, 29.02], [-3.06, 7.79, 28.24], [-3.47, 0.08, 27.94], [-1.33, 1.19, 27.03], [-3.39, 2.01, 26.73], [-2.43, 7.53, 25.91], [-4.56, 8.39, 25.5], [-1.29, 1.16, 24.66], [-3.48, 2.05, 24.37], [-3.0, 7.78, 23.46], [-3.54, 0.1, 23.23], [-2.0, 1.42, 22.16], [-3.96, 2.34, 20.91], [-3.17, 7.71, 21.13], [-3.66, -0.0, 20.91], [-5.47, 2.83, 33.9], [-7.56, 3.68, 33.75], [-5.04, 0.7, 32.96], [-7.2, 1.56, 32.6], [-5.56, 2.88, 31.69], [-7.74, 3.74, 31.41], [-5.6, 0.93, 30.57], [-7.8, 1.8, 30.26], [-6.17, 3.13, 29.44], [-8.31, 3.98, 29.02], [-5.69, 0.96, 28.24], [-7.74, 1.78, 27.94], [-5.6, 2.89, 27.03], [-7.66, 3.72, 26.73], [-5.05, 0.71, 25.94], [-7.19, 1.57, 25.53], [-5.53, 2.89, 24.65], [-7.75, 3.75, 24.4], [-5.61, 0.92, 23.57], [-7.77, 1.8, 23.28], [-6.03, 3.12, 22.23], [-8.27, 3.91, 22.01], [-5.79, 1.0, 21.33], [-7.77, 1.9, 21.01], [-9.74, 4.54, 33.9], [-1.97, 5.38, 33.75], [-9.31, 2.4, 32.96], [-1.61, 3.27, 32.6], [-9.83, 4.59, 31.69], [-2.16, 5.45, 31.41], [-9.87, 2.63, 30.57], [-2.22, 3.51, 30.26], [-10.44, 4.83, 29.44], [-2.72, 5.69, 29.02], [-9.96, 2.67, 28.24], [-2.16, 3.49, 27.94], [-9.88, 4.6, 27.03], [-2.08, 5.43, 26.73], [-9.33, 2.41, 25.93], [-1.61, 3.26, 25.5], [-9.82, 4.57, 24.7], [-2.16, 5.44, 24.36], [-9.9, 2.62, 23.5], [-2.23, 3.48, 23.18], [-10.4, 4.82, 22.36], [-2.68, 5.63, 21.81], [-9.95, 2.5, 21.25], [-1.95, 3.59, 20.86], [-4.15, 6.25, 33.9], [-6.24, 7.09, 33.75], [-3.73, 4.11, 32.96], [-5.88, 4.98, 32.6], [-4.25, 6.29, 31.69], [-6.43, 7.16, 31.41], [-4.28, 4.34, 30.57], [-6.49, 5.22, 30.26], [-4.86, 6.54, 29.44], [-6.99, 7.39, 29.02], [-4.37, 4.37, 28.24], [-6.43, 5.2, 27.94], [-4.29, 6.31, 27.03], [-6.35, 7.13, 26.73], [-3.74, 4.12, 25.92], [-5.87, 4.97, 25.51], [-4.22, 6.29, 24.68], [-6.42, 7.16, 24.4], [-4.25, 4.38, 23.48], [-6.46, 5.19, 23.24], [-4.85, 6.52, 22.29], [-6.99, 7.43, 22.02], [-4.54, 4.51, 21.15], [-6.64, 5.34, 20.95], [-8.42, 7.96, 33.9], [-8.87, 0.26, 33.75], [-8.0, 5.82, 32.96], [-10.16, 6.68, 32.6], [-8.52, 8.0, 31.69], [-9.05, 0.33, 31.41], [-8.55, 6.05, 30.57], [-10.76, 6.92, 30.26], [-9.13, 8.25, 29.44], [-9.62, 0.57, 29.02], [-8.64, 6.08, 28.24], [-10.7, 6.9, 27.94], [-8.56, 8.02, 27.03], [-8.98, 0.31, 26.73], [-8.01, 5.83, 25.95], [-10.15, 6.68, 25.52], [-8.5, 8.01, 24.71], [-9.08, 0.34, 24.39], [-8.55, 6.06, 23.59], [-10.75, 6.91, 23.27], [-9.12, 8.26, 22.34], [-9.66, 0.43, 21.88], [-8.71, 6.01, 21.38], [-10.61, 6.91, 20.96]], "largest_force_eV_per_A": 0.054}, "notes_on_the_results": {"warnings": ["Co₂Si relaxed to a volume 6% under that of the measured structure from which it started."]}, "run_times": ["structure search with the learned potential PET-MAD and D3 (192 atoms): 396 s on 16 vCPUs (AMD EPYC).", "r²SCAN+rVV10 relaxation of a slab in our DFT code, 3 runs (72 to 192 atoms): 50 to 778 s each on 16 vCPUs (AMD EPYC).", "r²SCAN+rVV10 single point of a slab in our DFT code (192 atoms): 257 s on 60 vCPUs (Intel Xeon).", "r²SCAN+rVV10 single point of a slab in our DFT code, 2 runs (72 to 120 atoms): 83 to 116 s each on 16 vCPUs (AMD EPYC)."]}